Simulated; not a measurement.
{"formula": "BaCuAuP", "space_group": "P4/nmm", "property": "optical response and colour of a metal", "method": {"name": "r²SCAN", "program": "dft", "known_error": "In our tests on 21 metals, its reflectance near 633 nm missed the measured one by 4 percentage points in the median, but by 19 to 28 in copper, TiN and AuAl₂, and in an earlier test by 38 in VN."}, "notes": ["The spectrum is that of independent particles, without local fields or spin–orbit coupling. The free electrons' damping isn't calculated, but taken as 0.1 eV. The transitions between bands are smeared by 0.1 eV, and their lifetimes, which would smooth peaks and dips, are left out.", "A reflectance is a flat surface's at normal incidence, and the colour is that of its mirror reflection in daylight. They and ε are means over polarisations. The film is free-standing and has that mean ε, and the sunlight is AM1.5G. The sphere is far smaller than the wavelength, and a value for a range is a mean over photon energy. The dip is the lowest clear local minimum from 390 to 750 nm, and its place is only rough.", "r²SCAN puts the filled d bands of Cu and Au too high, so any transitions from them begin too low, in a true metal by some tenths of an eV.", "The lowest plasmon is taken as the first energy at which ε₁ rises through zero with an ε₂ under 2, or under 5 if that zero is sharp. The strongest peak of energy loss can lie far higher. Over 8 eV ε₁ often grazes zero, so the plasmon can be many eV wide, and another zero could have counted. Its energy hasn't been tested against measurement."], "values": {"unscreened_plasma_energy_of_free_electrons_eV": 4.18, "least_unscreened_plasma_energy_over_polarisations_eV": 0.88, "polarisation_of_plasmon_and_onset": "across c", "lowest_plasmon_eV": 10.77, "interband_onset_eV": null, "reflectance_percent": {"450 nm": 33, "550 nm": 30, "633 nm": 41, "650 nm": 42}, "permittivity_at_633_nm": {"ε1": 1.6, "ε2": 7.8}, "dip_in_reflectance": {"wavelength_nm": 530, "reflectance_percent": 28}, "interband_ε2": {"0.5 eV": 34, "0.75 eV": 11, "1 eV": 9.1, "1.25 eV": 7.7, "1.5 eV": 7.9, "2 eV": 7.6, "3 eV": 7.6, "5 eV": 6.9}, "colour_CIELAB": {"L*": 64, "a*": 11, "b*": 1, "C*": 11}, "sunlight_absorbed_by_an_opaque_piece_percent": 52, "daylight_through_a_10_nm_film_percent": 51, "width_of_hyperbolic_range_eV": 0.72, "absorption_of_a_small_sphere_in_water_um2_per_um3": {"400 to 700 nm": 21, "700 to 1350 nm": 9.4}, "mean_interband_ε2_from_800_to_2500_nm": 11}, "structure": {"origin_choice": 2, "cell": {"a": 3.961, "c": 11.404}, "sites": [["Ba", "2c", 0.25, 0.25, 0.2521], ["Cu", "2a", 0.75, 0.25, 0], ["Au", "2b", 0.75, 0.25, 0.5], ["P", "2c", 0.25, 0.25, 0.8863]], "relaxed_in": "r²SCAN", "starting_structure": "a calculated one from the Alexandria database"}, "ground_state": {"method": "r²SCAN", "program": "dft", "energy_above_hull_meV_per_atom": 96, "magnetic_order": "none"}, "notes_on_the_results": {"notes": ["The free electrons' plasma energy is 4.18 eV (5.1 across c and 0.9 along c). The plasmon is given for light polarised across c, where the crystal conducts best. That polarisation's ε₁ first rises through zero at 2.19 eV, but with an ε₂ of 5.6 that is too damped to count as a plasmon. The lowest zero that is sharp, or has little loss, is the plasmon at 10.77 eV.", "Up to 8 eV, the mean ε₂ of the transitions between bands has local peaks of 7.9 at 2.8 eV and 10 at 4.2 eV. For light polarised across c, the ε₂ of the transitions between bands is already over 1 at 0.3 eV, the lowest energy that is looked at, so no onset is given. A clear window, in which it stays under 1 just above the plasmon, is looked for only where the plasmon lies under 5 eV.", "At 633 nm, by axis, ε is −1.9 + 6.6i across c and 8.6 + 10i along c. Depending on the polarisation, it reflects 43% across c and 37% along c, a contrast of 6 points.", "Between 0.5 and 5 eV, a small sphere of it in water absorbs with its most prominent peak at 2.17 eV, where its cross-section for each volume is 25 μm² per μm³ and ε is −0.19 + 5.7i for the polarisation that absorbs most. By 5 eV that cross-section has risen further, to 58. The sphere's plasmon needs ε₁ near −3.5 and a small ε₂.", "From 0.32 eV to 1.04 eV the crystal is hyperbolic: ε₁ is negative for one polarisation and positive for another, and in both larger in size than ε₂. The loss matters least at 0.88 eV, where ε is −34 + 13i across c and 13 + 8.3i along c. Its lower end is set by the positive ε₁, and just beyond it ε is 13 + 13i along c. Its upper end is set by the positive ε₁, and just beyond it ε is 11 + 11i along c."]}, "run_times": {"this_property": ["r²SCAN single point with independent-particle optics (8 atoms, 324 k-points, 162-point k-mesh for the optics, 115 bands, k·p interpolation between the k-points): 88 s on 4 vCPUs (Intel Xeon)."]}}